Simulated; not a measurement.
{"formula": "RuIr3Si2", "space_group": "Pmc2_1", "property": "optical response and colour of a metal", "method": {"name": "r²SCAN", "program": "dft", "known_error": "In our tests on 21 metals, its reflectance near 633 nm missed the measured one by 4 percentage points in the median, but by 19 to 28 in copper, TiN and AuAl₂, and in an earlier test by 38 in VN."}, "notes": ["The spectrum is that of independent particles, without local fields or spin–orbit coupling. The free electrons' damping isn't calculated, but taken as 0.1 eV. The transitions between bands are smeared by 0.1 eV, and their lifetimes, which would smooth peaks and dips, are left out.", "A reflectance is a flat surface's at normal incidence, and the colour is that of its mirror reflection in daylight. They and ε are means over polarisations. The film is free-standing and has that mean ε, and the sunlight is AM1.5G. The sphere is far smaller than the wavelength, and a value for a range is a mean over photon energy.", "The lowest plasmon is taken as the first energy at which ε₁ rises through zero with an ε₂ under 2, or under 5 if that zero is sharp."], "values": {"unscreened_plasma_energy_of_free_electrons_eV": 2.95, "least_unscreened_plasma_energy_over_polarisations_eV": 2.73, "polarisation_of_plasmon_and_onset": "along a", "lowest_plasmon_eV": null, "interband_onset_eV": null, "reflectance_percent": {"450 nm": 53, "550 nm": 54, "633 nm": 55, "650 nm": 56}, "permittivity_at_633_nm": {"ε1": 5.0, "ε2": 26}, "interband_ε2": {"0.5 eV": 54, "0.75 eV": 46, "1 eV": 33, "1.25 eV": 32, "1.5 eV": 32, "2 eV": 24, "3 eV": 20, "5 eV": 11}, "colour_CIELAB": {"L*": 78, "a*": 0, "b*": 1, "C*": 1}, "sunlight_absorbed_by_an_opaque_piece_percent": 43, "daylight_through_a_10_nm_film_percent": 18, "width_of_hyperbolic_range_eV": 0.0, "absorption_of_a_small_sphere_in_water_um2_per_um3": {"400 to 700 nm": 11, "700 to 1350 nm": 3.8}, "mean_interband_ε2_from_800_to_2500_nm": 38}, "structure": {"cell": {"a": 3.982, "b": 7.557, "c": 5.313}, "sites": [["Ru", "2a", 0, 0.0463, 0], ["Ir", "2a", 0, 0.3249, 0.3586], ["Ir", "2b", 0.5, 0.1794, 0.6844], ["Ir", "2b", 0.5, 0.4523, 0.045], ["Si", "2a", 0, 0.3466, 0.8159], ["Si", "2b", 0.5, 0.1415, 0.2364]], "relaxed_in": "r²SCAN", "starting_structure": "a calculated one from the Alexandria database"}, "ground_state": {"method": "r²SCAN", "program": "dft", "energy_above_hull_meV_per_atom": 67, "magnetic_order": "none"}, "notes_on_the_results": {"notes": ["The free electrons' plasma energy is 2.95 eV (3.3 along a, 2.8 along b and 2.7 along c). The plasmon is given for light polarised along a, where the crystal conducts best. That polarisation's ε₁ first rises through zero at 0.54 eV, but with an ε₂ of 47 that is too damped to count as a plasmon. That polarisation has no plasmon up to 24 eV.", "For light polarised along a, the ε₂ of the transitions between bands is already over 1 at 0.3 eV, the lowest energy that is looked at, so no onset is given.", "The absorption of a small sphere of it in water has no strong, clear peak between 0.5 and 5 eV, but rises to 43 μm² per μm³ by 5 eV. The sphere's plasmon needs ε₁ near −3.5 and a small ε₂.", "From 2.53 eV to 4.24 eV, ε₁ is negative for one polarisation and positive for another, and that is the widest of several such stretches. But to count as hyperbolic it has to be larger in size than ε₂ in both, and no such range is 0.05 eV wide. Within that stretch it comes nearest at 3.14 eV, where ε is 1.5 + 21i along a, 2.0 + 18i along b and −2.0 + 18i along c."]}, "run_times": {"this_property": ["r²SCAN single point with independent-particle optics (12 atoms, 378 k-points, 189-point k-mesh for the optics, 167 bands, k·p interpolation between the k-points): 2.4 min on 4 vCPUs (AMD EPYC)."]}}